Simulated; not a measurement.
{"formula": "CsTl2HCl4", "space_group": "Fmm2", "property": "spin–orbit splittings at the band edges", "method": {"name": "r²SCAN with spin–orbit coupling", "program": "dft", "known_error": "In our tests on 11 semiconductors with no atom heavier than tellurium, r²SCAN's split-off energies were typically 5% under the measured ones (in Carrier and Wei, arXiv:cond-mat/0403409), while its gaps are usually too narrow, and its spin splittings have had only one test against measurement (Sakano et al., arXiv:1205.3005)."}, "notes": ["The bands, and so the gap, were made self-consistent with spin–orbit coupling, with no atom moved.", "Coordinates of k are in the reciprocal axes of the conventional cell.", "The remaining notes are on the crystal's structure and ground state.", "Without spin–orbit coupling, the gap in r²SCAN+rVV10 of a halide of Tl or Pb is typically about 10% too narrow.", "With spin–orbit coupling a gap in r²SCAN+rVV10 is usually too narrow, so it needn't be nearer the real one than the gap without."], "caution": "The crystal's structure or ground state is in some doubt; see the notes after the results.", "values": {"r²SCAN_gap_without_the_coupling_eV": 2.4, "r²SCAN_gap_with_the_coupling_eV": 2.04, "valence_top_at": "zone-boundary point k = (0, 0, 1)", "conduction_bottom_at": "near k = (1, 0.25, 0)", "valence_spin_splitting_meV": 0, "valence_spin_splitting_coefficient_α_eV_Å": 0.06, "conduction_spin_splitting_meV": 120, "conduction_spin_splitting_coefficient_α_eV_Å": 0.57}, "structure": {"cell": {"a": 9.758, "b": 12.341, "c": 7.792}, "sites": [["Cs", "4a", 0, 0, 0], ["Tl", "8b", 0.25, 0.25, 0.0204], ["H", "4a", 0, 0, 0.5818], ["Cl", "8c", 0, 0.2738, 0.7659], ["Cl", "8d", 0.1593, 0, 0.5944]], "relaxed_in": "r²SCAN+rVV10", "starting_structure": "a calculated one from the Alexandria database"}, "ground_state": {"method": "r²SCAN+rVV10", "program": "dft", "energy_above_hull_meV_per_atom": 83, "magnetic_order": "none"}, "notes_on_the_results": {"notes": ["Without the coupling, the conduction edge at the zone-boundary point k = (1, 0, 0) has three levels within 939 meV. With it, the second pair of levels there lies 920 meV higher than the first, and the third 1.28 eV higher. The closest fit to one threefold level has a split-off energy of 693 meV. That doesn't count as a value, since levels so far apart may be unrelated, and fit by chance.", "Without the coupling, the valence edge isn't a threefold level that lies clear of the other bands, so it gets no split-off energy.", "Spins at the valence edge: the band's two branches lie within 1 meV of each other. Near the zone-boundary point k = (0, 0, 1) they part by 2αk, with a linear coefficient α of 0.06 eV Å along [1 0 0], under 0.05 along [0 1 0], and next to nothing at right angles to both. The spins mix Rashba's pattern with Dresselhaus's. Their component along any one axis makes up at most 86% of their squared length, with each direction of k weighted by its splitting squared. Rashba's pattern makes up 85% of the spins' squared length, with the same weights.", "Spins at the conduction edge: the band's two branches lie 120 meV apart. The edge lies 0.127 Å⁻¹ from the zone-boundary point k = (1, 0, 0), where time reversal makes them meet, and 46 meV lower than the band there. Near that point they part by 2αk, with a linear coefficient α of 0.57 eV Å along [0 1 0], 0.28 along [1 0 0], and next to nothing at right angles to both. The spins turn the opposite way to k as k goes round the point, in Dresselhaus's pattern. Their component along any one axis makes up at most 80% of their squared length, with each direction of k weighted by its splitting squared. Rashba's pattern makes up 10% of the spins' squared length, with the same weights.", "The remaining notes are on the crystal's structure and ground state.", "The crystal's relaxation moved far from the starting structure."]}, "run_times": {"this_property": ["r²SCAN single point, 2 runs (8 atoms): 7 s (36 k-points) and 13 s (189 k-points) on 4 vCPUs (Intel Xeon).", "r²SCAN single point with band energies, 3 runs (8 atoms, 36 k-points): from 9 s (bands at 15 k-points) to 16 s (bands at 73 k-points) on 4 vCPUs (Intel Xeon), summing to 36 s.", "r²SCAN+SOC single point with band energies (8 atoms, 36 k-points, with a search for the band edges over many further k-points): 15 s on 16 vCPUs (Intel Xeon).", "Together these used 7.7 vCPU-minutes."]}}